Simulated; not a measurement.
{"formula": "Nb5N6", "space_group": "P6_3/mcm", "property": "a calculation that gave no result", "of": {"calculation": "a search for hops in a learned potential", "settings": {"ion": "N", "by": "interstitial"}}, "method": {"name": "a search for hops in a learned potential, for the crystal as relaxed in r²SCAN", "program": "UPET 0.3.1, and the DFT code"}, "structure": {"cell": {"a": 5.21, "c": 10.405}, "sites": [["Nb", "4d", "1/3", "2/3", 0], ["Nb", "6g", 0.3244, 0, 0.25], ["N", "12k", 0.3414, 0, 0.6221]], "relaxed_in": "r²SCAN", "starting_structure": "a measured one from the Crystallography Open Database"}, "ground_state": {"method": "r²SCAN", "program": "dft", "energy_above_hull_meV_per_atom": 0, "magnetic_order": "none"}, "notes_on_the_results": {"notes": ["No barrier is given for interstitial N, since the search in the learned potential failed to reach the saddle of a hop that may decide the barrier, and a second search, in PET-OMat, gave no sound path either. So DFT had no sound path to calculate. The search ran in the learned potential PET-MAD, in a supercell of 66 atoms that repeats every 9.0 Å, with the crystal's lattice held. The interstitial and its saddles were then relaxed again in a cell of 198 atoms (13.8 Å), whose energies are given. The interstitial can rest in several forms. Form A is at (0.23, 0.23, 0.03), with 2 Nb at 2.05 Å and 1 N at 1.35 Å. Form B, which is 0.26 eV higher, is at (0.16, 0.22, 0.10), with 3 Nb at 2.07 to 2.27 Å and 1 N at 1.34 Å. Form C, which is 0.28 eV higher, is at (0.26, 0.40, 0.12), with 3 Nb at 2.00 to 2.23 Å and 1 N at 1.28 Å. Form D, which is 0.74 eV higher, is at (0.33, 0.67, 0.21), with 4 Nb at 1.92 to 2.00 Å and 6 N at 2.21 to 2.50 Å. Energies are counted from the interstitial's lowest form. The interstitial's lowest hops are one from form B to form C, of 0.85 Å, with its saddle at 0.63 eV; one from form D to form D, of 0.89 Å along c, at 1.21 eV. Of 80 candidate hops, 2 were followed to a saddle. Halfway along, and roughly relaxed by the potential in the smaller cell, one hop whose saddle wasn't reached lies at 0.50 eV. The search broke down there, so that is no result. Its band had its highest image at 18.38 eV when given up, which is no result either. The search was then repeated with PET-OMat as the potential. As the potential relaxes them, without DFT, the hops that it followed to a saddle cross the crystal along c at 2.06 eV, which is at best an upper limit. That figure doesn't count as a value. As the potential relaxes it, a form of the interstitial has equivalent places 0.7 Å apart, which the search counts as one. No saddle was sought for the step between them, so if the path needs that step, the barrier may be higher. Halfway along, and roughly relaxed by the potential in the smaller cell, 3 hops whose saddles weren't reached lie at 0.28 eV (though its saddle is probably over 0.40), 0.35 eV and 0.51 eV. The search broke down there, so that is no result. 2 of their bands had their highest images at 22.58 eV and 19.97 eV when given up, which is no result either. Every barrier, place, length and energy here, but the perfect crystal's, comes from structures that the learned potential relaxed and DFT didn't. Fixed settings of the search for hops, unless a run says otherwise: BFGS relaxes the defect's forms to 0.015 eV/Å or for 150 steps, whichever comes first. Each hop is first relaxed halfway along, in up to 5 of the roomiest ways past the atoms in between. Only hops that may bear on a barrier, and a few more, get a band, by one of those ways. Another way gets one only if its middle lies below that band's top, so a lower way can be missed. A band starts with 5 to 9 images between its ends, and has springs of 1 eV/Å² and the improved tangent. FIRE moves it to 0.3 eV/Å or for 25 steps, and then, with its top image climbing and looser limits for the others, to 0.04 eV/Å or for 80 steps. A band that passes a resting place is split there. A top image that hasn't settled is then moved on its own, by BFGS. A hop is given up if its ends relax to other places, if over 0.12 eV/Å is left on its top image, or if an atom jumps over 2.2 Å between images. In a larger cell BFGS relaxes each form and saddle to 0.01 eV/Å or for 110 steps, with a saddle kept from moving along its band. Any band still running 120 minutes into the search is stopped, and so is any relaxation at 180 minutes. Within one search, any second potential only recalculates the energies, with no atom moved, and its figures aren't given here."]}, "run_times": {"this_calculation": ["The learned potential PET-MAD, relaxations and nudged elastic bands for an interstitial's hops, then single points of the smaller cell in PET-OMat (67 atoms, at least 2 paths, minima and saddles relaxed again with 199 atoms): 2.0 h on 16 vCPUs (Intel Xeon).", "The learned potential PET-OMat, relaxations and nudged elastic bands for an interstitial's hops, then single points of the smaller cell in PET-MAD (67 atoms, at least 6 paths, minima and saddles relaxed again with 199 atoms): 2.0 h on 16 vCPUs (Intel Xeon).", "Together these used 64 vCPU-hours."]}}